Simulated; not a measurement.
{"formula": "Cs5Au2OI", "space_group": "Immm", "property": "orbital make-up of the electronic states", "method": {"name": "r²SCAN+rVV10, with Löwdin's projections of the states", "program": "our DFT code", "known_error": "In our tests on 61 crystals, our DFT code and VASP agreed within 0.05 eV on a centre and 1 point on a share nine times in ten, but another choice of orbitals often changes a share by 10 to 60% of itself, and typically moves a centre by 0.1 eV, or by 0.3 for an early metal's d and 0.7 for a metal's p."}, "notes": ["Our DFT code projects the states on free atoms' orbitals, made orthogonal by Löwdin's method, and our own script averages over energy, so counts and shares are approximate.", "A shell's centre is the mean energy of the middle 80% of its filled states, over all its element's atoms, and its marks are the means around their 10% and 90% points. Its count includes its share of the bonds, so a formally empty shell has one too.", "What a shell has below the lowest energy that is counted, as in the 2s bands of N, O and F, is left out, so its count can be short.", "Energies are from the valence-band top, and states are counted down to −12 eV, or −17 for Cs 5p. A shell may have gaps between its marks, so its centre is a mean and needn't be a level. Weight in a distant band can pull a mark far out, and the centre too.", "The shares of the highest filled and the lowest empty state are means over any states that are degenerate with them. Those within 0.3 eV can differ, since a flatter band nearby can outweigh that state.", "The empty d shell of Cs isn't projected on, so the other atoms' shares take in part of that weight.", "These states are calculated without spin–orbit coupling, which would split Au 5d, Cs 5p and I 5p.", "The remaining notes are on the crystal's structure and ground state.", "In our tests on compounds of Rh, Ir, Pd, Pt or Au with oxygen or a halogen, the gap in r²SCAN+rVV10 was typically 30 to 50% narrower than HSE06's, which may itself be too wide."], "caution": "Some of these results are doubtful; see the notes after them.", "values": {"filled_shells": {"Cs 5p": {"electrons_per_atom": 6.0, "centre_eV": -9.47, "lower_mark_eV": -10.0, "upper_mark_eV": -8.8}, "Au 5d": {"electrons_per_atom": 10.0, "centre_eV": -3.33, "lower_mark_eV": -3.4, "upper_mark_eV": -3.3}, "O 2p": {"electrons_per_atom": 5.4, "centre_eV": -0.78, "lower_mark_eV": -1.6, "upper_mark_eV": -0.3}, "I 5p": {"electrons_per_atom": 5.7, "centre_eV": -3.54, "lower_mark_eV": -3.7, "upper_mark_eV": -3.3}}, "shares_within_0.3_eV_of_the_valence_band_top_percent": {"O 2p": 90, "the rest": 10}, "shares_within_0.3_eV_of_the_conduction_band_bottom_percent": {"O 2p": 1, "I 5p": 1, "the rest": 98}, "shares_of_the_highest_filled_state_percent": {"O 2p": 90, "the rest": 10}, "shares_of_the_lowest_empty_state_percent": {"the rest": 100}}, "structure": {"cell": {"a": 5.67, "b": 8.117, "c": 16.942}, "sites": [["Cs", "2a", 0, 0, 0], ["Cs", "8l", 0, 0.2607, 0.3779], ["Au", "4i", 0, 0, 0.206], ["O", "2b", 0, 0.5, 0.5], ["I", "2d", 0.5, 0, 0.5]], "relaxed_in": "r²SCAN+rVV10", "starting_structure": "a calculated one from the Alexandria database"}, "ground_state": {"method": "r²SCAN+rVV10", "program": "our DFT code", "energy_above_hull_meV_per_atom": 73, "magnetic_order": "none"}, "notes_on_the_results": {"notes": ["The highest energy at which Cs 5p holds most of the states is −8.26 eV, and the next band begins 4.50 eV above that.", "The rest of the states lies in shells that aren't named, such as most elements' outer s, or in no orbital, as between the atoms. At the conduction-band bottom it is so large that the named shells are a poor description. Most metals' empty p shells aren't projected on, so their neighbours' counts and shares take in part of that weight."]}, "run_times": {"this_property": ["Our DFT code, r²SCAN+rVV10 single point with density of states (9 atoms, 5×5×5 k-mesh, 11×11×11 k-mesh for the density of states): 72 s on 16 vCPUs (Intel Xeon)."]}}